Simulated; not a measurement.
{"formula": "CeIrGe3", "space_group": "I4mm", "property": "plasma frequency and Fermi velocity", "method": {"name": "r²SCAN", "program": "The DFT code and BoltzTraP2 26.3.1", "known_error": "In our tests on 28 metals, its plasma frequencies missed the measured ones by 13% in the median and were mostly too high, most of all in the magnets Fe and FeSn, at 1.7 and 2.6 times the measured."}, "notes": ["BoltzTraP2 interpolated the bands from 850 irreducible k-points. The sums over the Fermi surface are at 300 K, without spin–orbit coupling, averaged over magnetic domains. The plasma frequency is Drude's, unscreened. All electrons are taken to have one mean free path λ, which isn't calculated. Correlations that make electrons heavier are left out.", "These are the figures of the magnetic order that is given, and can change much with that order.", "Where Ce's 4f states lie at the Fermi level, their correlation can make the real velocity and plasma frequency far lower.", "The remaining notes are on the crystal's structure and ground state.", "r²SCAN leaves the 4f electron of trivalent Ce at the Fermi level, which can make an insulator a metal. A partly filled 4f shell has several states in r²SCAN, and a calculation can end in one that is up to 0.1 eV per atom above the lowest.", "r²SCAN can give a metal moments that are too large, or that the real one lacks, and can choose the wrong order."], "structure": {"cell": {"a": 4.419, "c": 10.062}, "sites": [["Ce", "2a", 0, 0, 0], ["Ir", "2a", 0, 0, 0.3387], ["Ge", "2a", 0, 0, 0.5767], ["Ge", "4b", 0, 0.5, 0.2346]], "relaxed_in": "r²SCAN", "starting_structure": "a calculated one from the Materials Project"}, "values": {"plasma_frequency_eV": 2.79, "rms_fermi_velocity_1e5_m_per_s": 4.51, "resistivity_times_mean_free_path_1e-16_ohm_m2": 29.8, "lowest_plasma_frequency_eV": 2.56, "highest_plasma_frequency_eV": 3.2, "resistivity_times_mean_free_path_along_best_axis_1e-16_ohm_m2": 22.9, "resistivity_times_mean_free_path_along_worst_axis_1e-16_ohm_m2": 35.1}, "ground_state": {"method": "r²SCAN", "program": "dft", "energy_above_hull_meV_per_atom": 0, "magnetic_order": "antiferromagnetic"}, "notes_on_the_results": {"notes": ["The plasma frequency is 2.56 eV in the ab plane and 3.20 along c, with a root mean square of 2.79. On their own k-mesh, these sums have 0.29 states per eV and atom at the Fermi level.", "The resistivity times λ is 35.1 × 10⁻¹⁶ Ω m² in the ab plane and 22.9 along c, with a harmonic mean of 29.8."]}, "run_times": {"this_property": ["r²SCAN single point with band energies, 5 runs (10 atoms, 512 k-points, spin-polarised): from 2.5 min (bands at 134 k-points) to 5.8 min (bands at 850 k-points) on 16 vCPUs (AMD EPYC), summing to 20 min.", "BoltzTraP2, band interpolation and Boltzmann transport, 3 runs (10 atoms): from 3 s (14 bands, 134 irreducible k-points) to 8 s (12 bands, 850 irreducible k-points) on 4 vCPUs (AMD EPYC), summing to 14 s.", "Together these used 5.4 vCPU-hours."]}}